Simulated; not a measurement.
{"formula": "Cs2MnZr3O8", "space_group": "R3m", "property": "electric field gradients and quadrupole couplings", "method": {"name": "r²SCAN+U (U = 1.7 eV on Mn)", "program": "dft", "known_error": "In our tests on 74 crystals, none a known magnet or with a U, 83 quadrupole couplings lay typically 10% from the measured ones, but small ones can be far off, and in four salts with nearly degenerate d orbitals Fe's Mössbauer splittings were mostly 1.6 to 3 times too large."}, "notes": ["The gradients are for atoms at rest. Vzz is the tensor's principal value of largest size. A coupling is the size of eQVzz/h, for the isotope's tabulated quadrupole moment Q (Stone, IAEA, INDC(NDS)-0833, 2021). A site's number counts its element's sites in the structure's order.", "The gradients are those of the magnetic state, whose order, uneven filling of the orbitals or slight distortion can give a site a gradient or an asymmetry that the structure's symmetry forbids. Where it makes a site's atoms differ, the largest is given. An NQR line leaves out the hyperfine field of that order, which would split it.", "The remaining notes are on the crystal's structure and ground state.", "In our tests on oxides of divalent Mn or Ni, the gap in r²SCAN with a U was mostly too narrow, by up to 1.8 eV.", "r²SCAN+U can choose the wrong magnetic order, or give one to a crystal that really has none."], "values": {"sites": {"Cs1": {"Vzz_1e21_V_per_m2": -22.6, "asymmetry": 0.0, "isotope": "133Cs", "quadrupole_coupling_size_MHz": 1.87, "highest_NQR_line_MHz": 0.401}, "Cs2": {"Vzz_1e21_V_per_m2": -22.3, "asymmetry": 0.0, "isotope": "133Cs", "quadrupole_coupling_size_MHz": 1.85, "highest_NQR_line_MHz": 0.396}, "Mn": {"Vzz_1e21_V_per_m2": 5.96, "asymmetry": 0.0, "Vzz_axis": "along c", "isotope": "55Mn", "quadrupole_coupling_size_MHz": 47.6, "highest_NQR_line_MHz": 14.3}, "Zr": {"Vzz_1e21_V_per_m2": 12.0, "asymmetry": 0.02, "isotope": "91Zr", "quadrupole_coupling_size_MHz": 51.0, "highest_NQR_line_MHz": 15.3}, "O1": {"Vzz_1e21_V_per_m2": -1.04, "asymmetry": 0.0, "isotope": "17O", "quadrupole_coupling_size_MHz": 0.645, "highest_NQR_line_MHz": 0.193}, "O2": {"Vzz_1e21_V_per_m2": -0.36, "asymmetry": 0.0, "isotope": "17O", "quadrupole_coupling_size_MHz": 0.22, "highest_NQR_line_MHz": 0.066}, "O3": {"Vzz_1e21_V_per_m2": 1.54, "asymmetry": 0.03, "isotope": "17O", "quadrupole_coupling_size_MHz": 0.956, "highest_NQR_line_MHz": 0.287}, "O4": {"Vzz_1e21_V_per_m2": 0.89, "asymmetry": 0.05, "isotope": "17O", "quadrupole_coupling_size_MHz": 0.55, "highest_NQR_line_MHz": 0.165}}}, "structure": {"cell": {"a": 6.497, "c": 21.546}, "sites": [["Cs", "3a", 0, 0, 0], ["Cs", "3a", 0, 0, 0.3542], ["Mn", "3a", 0, 0, 0.5185], ["Zr", "9b", 0.1665, 0.8335, 0.8351], ["O", "3a", 0, 0, 0.2177], ["O", "3a", 0, 0, 0.7867], ["O", "9b", 0.1586, 0.8414, 0.1219], ["O", "9b", 0.1779, 0.8221, 0.5521]], "relaxed_in": "r²SCAN+U (U = 1.7 eV on Mn)", "starting_structure": "a calculated one from the Alexandria database"}, "ground_state": {"method": "r²SCAN+U", "program": "dft", "energy_above_hull_meV_per_atom": 42, "magnetic_order": "antiferromagnetic"}, "notes_on_the_results": {"notes": ["By Löwdin's projections, Mn's d orbitals hold 5.24 electrons, and dxy + dx²−y² − (dxz + dyz)/2 − dz² is +0.05, with z along the axis of Vzz. These counts move charge from anions to cations, so they compare only between sites with like neighbours, and to about 0.03 electron. A positive imbalance makes Vzz more positive, but uneven p orbitals, which aren't counted, often outweigh it."]}, "run_times": {"this_property": ["r²SCAN+U single point with electric field gradients (28 atoms, 100 k-points, spin-polarised): 99 s on 16 vCPUs (Intel Xeon).", "r²SCAN+U single point (28 atoms, 100 k-points, spin-polarised): 58 s on 16 vCPUs (AMD EPYC).", "Together these used 42 vCPU-minutes."]}}